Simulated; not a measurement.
{"formula": "SiAs2", "space_group": "Pbam", "property": "point defect", "of": {"defect": "N on As's site", "site": ["As", "4g", 0.1671, 0.2942, 0]}, "method": {"name": "r²SCAN+rVV10 supercell at one k-point, searched from several starting structures in PBEsol, corrected for its size, and set against HSE06's band edges", "program": "VASP 6.6.1, with our DFT code for the band edges and the permittivity, and pydefect 0.10.1 for the correction", "known_error": "This sort of defect wasn't checked systematically, but donors' levels deeper than 0.1 eV were 0.4 eV from measured ones on average, and anion vacancies' 0.6 eV; formation energies were 0.5 eV off for Schottky and Frenkel pairs, nearly all in halides, and a like calculation of neutral oxygen vacancies was 0.8 eV off."}, "notes": ["Charges from +2 to −2 were calculated, in a supercell of 72 atoms whose images lie 10.2 Å apart. There, at one mean-value k-point, away from Γ, VASP relaxed 14 defect structures with PBEsol, and then, with r²SCAN+rVV10, the best at each charge that the defect held. A relaxation stops, often at its first step in the second functional, once it is predicted to gain under 4 meV more in the first or 8 meV in the second, and that gain is counted. One that runs out of steps may have up to 50 meV left. The size correction (after Kumagai and Oba) uses a static permittivity of 9.1 to 12.5 by axis. Of three sites it is on the one that is lowest at a charge of 0, by 0.01 and 1.38 eV in PBEsol. Its other charges were started only there, and on another site its levels may differ. Of the four sites that As has, only three were calculated.", "N₂ is taken as no richer than at 1000 K and 1 bar, and all else is at 0 K.", "An electron that might trap itself beside it wasn't sought. Only the nearest neighbours are listed, so longer bonds may be left out.", "The remaining notes are on the crystal's structure and ground state.", "The gap in r²SCAN+rVV10 is typically 20 to 30% too narrow, by our tests."], "structure": {"cell": {"a": 10.171, "b": 15.047, "c": 3.65}, "sites": [["Si", "4g", 0.0918, 0.1462, 0], ["Si", "4h", 0.1897, 0.7641, 0.5], ["As", "4g", 0.1671, 0.2942, 0], ["As", "4g", 0.2277, 0.5449, 0], ["As", "4h", 0.0472, 0.8896, 0.5], ["As", "4h", 0.0983, 0.6141, 0.5]], "relaxed_in": "r²SCAN+rVV10", "starting_structure": "a calculated one from the Materials Project"}, "values": {"host_band_gap_eV": 1.5, "stable_charges": [0], "transition_levels": [], "formation_energy_with_fermi_level_at_valence_band_top_eV": {"0": 1.53}, "formation_energy_with_fermi_level_in_mid_gap_eV": 1.53, "growth_for_these_energies": {"favours_the_defect": "most", "chemical_potentials_from_elements_at_0_K_eV": {"N": -2.12, "As": 0.0}, "in_equilibrium_with": ["elemental As", "solid Si₃N₄ from the Materials Project"]}}, "ground_state": {"method": "r²SCAN+rVV10", "program": "our DFT code", "energy_above_hull_meV_per_atom": 0, "magnetic_order": "none"}, "notes_on_the_results": {"notes": ["Aligned by the mean electrostatic potential, HSE06's valence-band top lies 0.16 eV below r²SCAN+rVV10's, and its conduction-band bottom 0.19 eV above r²SCAN+rVV10's, whose gap is 1.15 eV with the supercell's settings. Unless it is said below, a deep level stays put while those edges move, so its depth changes by that edge's shift.", "The defect is neutral at every Fermi level, with no level in the gap.", "At a charge of 0, it has 3 Si at 1.80 Å, where As had 3 Si at 2.37 Å, and lies 0.8 Å off the site."]}, "run_times": {"this_property": ["Our DFT code, r²SCAN single point (24 atoms, 20 k-points): 8 s on 16 vCPUs (AMD EPYC).", "Our DFT code, r²SCAN single point (24 atoms, 72 k-points): 31 s on 4 vCPUs (Intel Xeon 6975P-C).", "Our DFT code, r²SCAN single point with band energies, 4 runs (24 atoms): from 23 s (20 k-points, bands at 15 k-points) to 31 s (20 k-points, bands at 7 k-points) on 4 vCPUs, summing to 1.9 min.", "Our DFT code, HSE06 single point with band energies (24 atoms, 32 k-points, bands at 2 k-points): 4.0 min on 32 vCPUs (AMD EPYC).", "Our DFT code, r²SCAN DFPT Γ-point phonons, permittivity and Born charges with their ground state (24 atoms, 40 k-points, further k-points of its own for the field's response): 4.3 min on 16 vCPUs (AMD EPYC).", "pydefect, finite-size charge corrections, 11 runs: 2 to 3 s each on 4 vCPUs (AMD EPYC), summing to 30 s.", "Its runs, timed or not, include those on the perfect crystal, and any on an element, but not those behind its hull of competing phases."]}}